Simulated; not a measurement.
{"formula": "C12H14N8S2", "space_group": "C2/c", "property": "spin–orbit splittings at the band edges", "method": {"name": "r²SCAN with spin–orbit coupling", "program": "dft", "known_error": "In our tests on 11 semiconductors with no atom heavier than tellurium, r²SCAN's split-off energies were typically 5% under the measured ones (in Carrier and Wei, arXiv:cond-mat/0403409), while its gaps are usually too narrow, and its spin splittings have had only one test against measurement (Sakano et al., arXiv:1205.3005)."}, "notes": ["The bands, and so the gap, were made self-consistent with spin–orbit coupling, with no atom moved.", "The crystal has an inversion, which with time reversal keeps every level twofold, so no band's spins are split.", "Coordinates of k are in the reciprocal axes of the conventional cell.", "The remaining notes are on the crystal's structure and ground state.", "In a crystal of molecules, the gap in r²SCAN+rVV10 was typically 35 to 45% narrower than by G₀W₀ in our tests."], "structure": {"cell": {"a": 17.781, "b": 7.473, "c": 13.661, "beta": 128.23}, "sites": [["C", "8f", 0.0023, 0.1065, 0.0851], ["C", "8f", 0.0798, 0.0998, 0.5382], ["C", "8f", 0.0829, -0.0066, 0.6245], ["C", "8f", 0.0891, 0.3777, 0.9647], ["C", "8f", 0.1443, 0.2902, 0.8399], ["C", "8f", 0.1715, 0.0139, 0.2573], ["H", "8f", 0.0033, 0.1883, 0.1515], ["H", "8f", 0.0227, 0.3012, 0.9147], ["H", "8f", 0.0798, 0.507, 0.9926], ["H", "8f", 0.1426, 0.1768, 0.5682], ["H", "8f", 0.1455, 0.3023, 0.0468], ["H", "8f", 0.1952, 0.1518, 0.287], ["H", "8f", 0.2296, 0.0635, 0.7722], ["N", "8f", 0.1159, 0.4091, 0.8852], ["N", "8f", 0.1232, 0.4255, 0.3524], ["N", "8f", 0.1531, 0.4464, 0.2879], ["N", "8f", 0.1675, 0.3794, 0.7778], ["S", "8f", 0.1507, 0.0628, 0.8659]], "relaxed_in": "r²SCAN+rVV10", "starting_structure": "a measured one from the Crystallography Open Database"}, "values": {"r²SCAN_gap_without_the_coupling_eV": 3.91, "r²SCAN_gap_with_the_coupling_eV": 3.91, "valence_top_at": "zone-boundary point k = (0.5, 0.5, 0)", "conduction_bottom_at": "zone-boundary point k = (0.5, 0.5, 0)", "valence_spin_splitting_meV": 0, "valence_spin_splitting_coefficient_α_eV_Å": 0, "conduction_spin_splitting_meV": 0, "conduction_spin_splitting_coefficient_α_eV_Å": 0}, "ground_state": {"method": "r²SCAN+rVV10", "program": "dft", "energy_above_hull_meV_per_atom": 277, "magnetic_order": "none"}, "notes_on_the_results": {"notes": ["Without the coupling, neither edge is a threefold level that lies clear of the other bands, so no split-off energy is given.", "The remaining notes are on the crystal's structure and ground state.", "Its volume ends 7% smaller than in the measured structure from which it began. The calculation leaves out thermal and zero-point expansion."]}, "run_times": {"this_property": ["r²SCAN single point, 2 runs (72 atoms): 11 s (18 k-points) and 27 s (60 k-points) on 16 vCPUs (Intel Xeon).", "r²SCAN single point with band energies, 2 runs (72 atoms, 18 k-points): 16 s (bands at 51 k-points) and 36 s (bands at 24 k-points) on 16 vCPUs.", "r²SCAN+SOC single point with band energies (72 atoms, 18 k-points, with a search for the band edges over many further k-points): 19 s on 16 vCPUs (AMD EPYC).", "Together these used 29 vCPU-minutes."]}}